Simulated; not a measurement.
{"formula": "SnO", "space_group": "P4/nmm", "property": "relaxed structure and ground state", "method": {"name": "SCAN", "program": "VASP 6.6.1", "in_general": "The crystal is relaxed with density functional theory in VASP, a plane-wave PAW code, using SCAN, a meta-GGA functional, with spin. DFT starts from a learned potential's guess (PET-MAD or PET-OMat) where that lies near the starting structure, and from the starting structure too where the guess goes far. A few collinear magnetic orders are tried wherever a moment survives, and the relaxation keeps the starting symmetry unless such an order lowers it. All this is at 0 K, for perfectly ordered crystals, without zero-point energy, spin–orbit coupling, a Hubbard U or long-range dispersion forces. VASP gives the energies, forces and stresses, and our own optimiser moves the atoms and the cell, with the stress corrected for the finite cutoff."}, "structure": {"origin_choice": 2, "cell": {"a": 3.803, "c": 4.883}, "sites": [["Sn", "2c", 0.25, 0.25, 0.2356], ["O", "2a", 0.75, 0.25, 0]], "relaxed_in": "SCAN", "starting_structure": "a measured one from the Crystallography Open Database", "before_relaxation": {"space_group": "P4/nmm", "origin_choice": 2, "cell": {"a": 3.799, "c": 4.841}, "sites": [["Sn", "2c", 0.25, 0.25, 0.2369], ["O", "2a", 0.75, 0.25, 0]]}}, "values": {"volume_Å3_per_atom": 17.65, "density_g_per_cm3": 6.34, "formation_energy_eV_per_atom": -1.338, "band_gap_eV": 0.21, "least_direct_gap_eV": 2.32, "magnetic_order": "none"}, "measured": ["Measured at an unlisted temperature: a = 3.799 Å and c = 4.841 Å (Izumi, Journal of Solid State Chemistry, 1981; COD 1100021). The relaxed volume is 1.1% larger. In the measured cell, the relaxed fractional coordinates put every atom within 0.01 Å of its measured place."], "notes_on_the_results": {"notes": ["Relaxed SnO: space group P4/nmm, 4 atoms in the primitive cell, 17.65 Å³ per atom, 6.34 g/cm³", "Neighbours: Sn has 4 O at 2.22 Å [SnO₄, all to one side, with angles of 74 and 118°]. O has 4 Sn at 2.22 Å. The shortest Sn–Sn distance is 3.54 Å.", "The strongest bonds, judged by their lengths, form layers, and the shortest contact between those is Sn–Sn at 3.73 Å.", "Formation energy: −1.338 eV per atom, from grey Sn (space group Fd-3m) and O₂ molecules.", "Magnetism: no moments survive from a start with parallel spins.", "Band gap (SCAN): 0.21 eV, indirect, from Γ to M. The least direct gap is 2.32 eV, at M."]}, "run_times": {"this_calculation": ["VASP, SCAN single point (4 atoms, 64 k-points, spin-polarised, light settings): 71 s on 4 vCPUs (AMD EPYC).", "The learned potential PET-OMat, finite-difference Hessian to precondition DFT's relaxation, 2 runs (4 atoms): 6 to 7 s each on 4 vCPUs (AMD EPYC).", "VASP, SCAN relaxation, 2 runs (4 atoms): 1.8 min (256 k-points, 3 steps) and 3.8 min (150 k-points, 5 steps) on 4 vCPUs (AMD EPYC).", "VASP, SCAN single point with band energies (4 atoms, 256 k-points, bands at 172 k-points): 3.6 min on 4 vCPUs (AMD EPYC).", "Together these used 42 vCPU-minutes."]}}